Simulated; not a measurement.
{"formula": "CaMg2As2", "space_group": "P-3m1", "property": "point defect", "of": {"defect": "As vacancy"}, "method": {"name": "DD-RSH-CAM supercell at one k-point, with the atoms held where r²SCAN left them after a search in PBEsol, and corrected for its size", "program": "VASP 6.6.1, with our DFT code for the band gap and the permittivities, and pydefect 0.10.1 for the correction", "known_error": "Seven anion vacancies' levels were 0.2 eV from measured ones on average."}, "notes": ["Charges from +3 to +1 were calculated, in a supercell of 50 atoms whose images lie 10.4 Å apart. There, at one mean-value k-point, away from Γ, VASP relaxed six defect structures with PBEsol, and then, with r²SCAN, the best at each charge that the defect held. A relaxation stops, often at its first step in the second functional, once it is predicted to gain under 4 meV more in the first or 8 meV in the second, and that gain is counted. One that runs out of steps may have up to 50 meV left. The size correction (after Kumagai and Oba) uses a static permittivity of 13.2 to 15.6 by axis.", "A shallow level's depth isn't the hybrid's own, since the model takes its mass and permittivity from the study in r²SCAN.", "The remaining notes are on the crystal's structure and ground state.", "The gap in r²SCAN is typically 20 to 30% too narrow, by our tests."], "caution": "Some of these results are doubtful; see the notes after them.", "structure": {"cell": {"a": 4.347, "c": 7.117}, "sites": [["Ca", "1a", 0, 0, 0], ["Mg", "2d", "1/3", "2/3", 0.3662], ["As", "2d", "1/3", "2/3", 0.7492]], "relaxed_in": "r²SCAN", "starting_structure": "a measured one from the Crystallography Open Database"}, "values": {"host_band_gap_eV": 2.11, "stable_charges": [2, 1, 0], "further_charges_may_be_stable": true, "transition_levels": [{"charges": "+2/+1", "above_valence_band_eV": 0.25, "below_conduction_band_eV": 1.85}, {"charges": "+1/0", "above_valence_band_eV": 2.08, "below_conduction_band_eV": 0.03, "kind": "shallow donor"}]}, "ground_state": {"method": "r²SCAN", "program": "our DFT code", "energy_above_hull_meV_per_atom": 0, "magnetic_order": "none"}, "notes_on_the_results": {"notes": ["VASP then ran DD-RSH-CAM on three of the defect's structures and on the perfect cell, with the atoms held. Those are the states that were stable in r²SCAN or might become so, and the hybrid hasn't tested any other charge. The valence-band top is the perfect cell's highest level, moved by r²SCAN's step from its k-point to the true top, and the gap of 2.1 eV is DD-RSH-CAM's by our DFT code. DD-RSH-CAM's share of exact exchange falls from 100% at short range to 13% at long range, which is the inverse of the crystal's electronic permittivity, and is half way between at 0.4 Å.", "As the Fermi level rises through the gap, the defect's charge goes from +2 to +1, then 0. (+2/+1) lies 0.25 eV above the valence-band top and 1.85 eV below the conduction-band bottom. (+1/0) is shallow: no supercell had that charge, and a hydrogen-like model with a calculated band mass of 0.39 free-electron masses binds it by roughly 0.028 eV. No negative state was found to be stable in the gap.", "Counting from the valence-band top, the study from r²SCAN's energies, in HSE06's gap of 1.9 eV, has (+2/+1) at 0.13 eV; (+1/0) shallow, about 0.028 eV from the conduction-band bottom by a hydrogen-like model. That puts (+2/+1) 1.78 eV below HSE06's conduction-band bottom.", "At a charge of +2, with one unpaired electron, its 4 nearest Mg (at first 2.64 to 2.73 Å away) move about 0.15 Å outwards, and its 3 nearest Ca (at first 3.08 Å away) move about 0.2 Å outwards. At a charge of +1, its 4 nearest Mg (at first 2.64 to 2.73 Å away) move by up to 0.1 Å outwards and 0.1 Å inwards, and its 3 nearest Ca (at first 3.08 Å away) move about 0.15 Å outwards.", "No run was made at a charge of 0, so a deeper state there isn't ruled out. No run was made at a negative charge, since the search stops where PBEsol shows no level of the defect's own for more electrons, so such a state isn't ruled out. That near the valence-band top, and at so high a charge, (+2/+1) may not lie in the gap at all, given the error of the correction for the cell's size."]}, "run_times": {"this_property": ["Our DFT code, r²SCAN DFPT permittivity and Born charges with their ground state (5 atoms, 144 k-points, further k-points of its own for the field's response): 34 s on 4 vCPUs (AMD EPYC 9R45).", "Our DFT code, RPA@r²SCAN dielectric matrix at one q-point with its ground state (5 atoms, 9 k-points, 1,046 empty bands, 150 eV screening cutoff): 14 s on 16 vCPUs (AMD EPYC).", "Our DFT code, DD-RSH-CAM single point (5 atoms, 108 k-points): 19 s on 16 vCPUs (AMD EPYC).", "Our DFT code, DD-RSH-CAM's screened stand-in single point with band energies (5 atoms, 108 k-points, bands at 2 k-points): 24 s on 16 vCPUs (AMD EPYC).", "Our DFT code, r²SCAN single point (5 atoms, 108 k-points): 4 s on 4 vCPUs (AMD EPYC).", "Our DFT code, HSE06 single point with band energies (5 atoms, 108 k-points, bands at 2 k-points): 23 s on 16 vCPUs (AMD EPYC).", "Our DFT code, r²SCAN single point with band energies (5 atoms, 196 k-points, bands at 4 k-points): 5 s on 4 vCPUs (AMD EPYC).", "Our DFT code, r²SCAN DFPT Γ-point phonons, permittivity and Born charges with their ground state (5 atoms, 144 k-points, 405-point k-mesh for the density and further k-points of its own for the field's response): 19 s on 16 vCPUs (AMD EPYC).", "pydefect, finite-size charge corrections, 12 runs: 2 to 3 s each on 4 vCPUs, summing to 33 s.", "Its runs, timed or not, include those on the perfect crystal, and the semilocal search for the defect's structures."]}}